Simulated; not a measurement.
{"formula": "BaHgS2", "space_group": "Pmc2_1", "property": "relaxed structure and ground state", "method": {"name": "BLYP", "program": "dft", "in_general": "The crystal is relaxed with density functional theory in a plane-wave PAW code, using BLYP, a GGA functional, with spin. DFT starts from a learned potential's guess (PET-MAD or PET-OMat) where that lies near the starting structure, and from the starting structure too where the guess goes far. A few collinear magnetic orders are tried wherever a moment survives, and the relaxation keeps the starting symmetry unless such an order lowers it. All this is at 0 K, for perfectly ordered crystals, without zero-point energy, spin–orbit coupling, a Hubbard U or long-range dispersion forces."}, "structure": {"cell": {"a": 4.361, "b": 14.977, "c": 7.61}, "sites": [["Ba", "2a", 0, 0.101, 0], ["Ba", "2a", 0, 0.3883, 0.3351], ["Hg", "2b", 0.5, 0.1421, 0.5021], ["Hg", "2b", 0.5, 0.3551, 0.849], ["S", "2a", 0, 0.2207, 0.6144], ["S", "2b", 0.5, 0.0171, 0.278], ["S", "2b", 0.5, 0.2642, 0.1085], ["S", "2b", 0.5, 0.4676, 0.6239]], "relaxed_in": "BLYP", "starting_structure": "a measured one from the Crystallography Open Database", "before_relaxation": {"space_group": "Pmc2_1", "cell": {"a": 4.217, "b": 14.409, "c": 7.335}, "sites": [["Ba", "2a", 0, 0.102, 0], ["Ba", "2a", 0, 0.391, 0.3233], ["Hg", "2b", 0.5, 0.1409, 0.5019], ["Hg", "2b", 0.5, 0.351, 0.8359], ["S", "2a", 0, 0.222, 0.6129], ["S", "2b", 0.5, 0.0164, 0.2757], ["S", "2b", 0.5, 0.2628, 0.1047], ["S", "2b", 0.5, 0.4682, 0.6138]]}}, "values": {"volume_Å3_per_atom": 31.06, "density_g_per_cm3": 5.37, "formation_energy_eV_per_atom": -1.16, "band_gap_eV": 1.14, "least_direct_gap_eV": 1.18, "magnetic_order": "none"}, "measured": ["Measured at an unlisted temperature: a = 4.217 Å, b = 14.409 Å and c = 7.335 Å (Wu et al., Inorganic Chemistry, 2015; COD 4342638). The relaxed volume is 11.5% larger. In the measured cell, the relaxed fractional coordinates put every atom within 0.09 Å of its measured place."], "notes_on_the_results": {"notes": ["Relaxed BaHgS₂: space group Pmc2_1, 16 atoms in the primitive cell, 31.06 Å³ per atom, 5.37 g/cm³", "Neighbours: Ba1 has 7 S at 3.28 to 3.44 Å. Ba2 has 7 S at 3.29 to 3.46 Å. Hg1 has 4 S (1 at 2.53, 2 at 2.62 and 1 at 3.18 Å) [HgS₃ trigonal plane; 1 more S at 3.51 Å]. Hg2 has 2 S at 2.40 Å (170° apart) [3 more S at 3.38 to 3.46 Å]. S1 has 2 Hg at 2.62 Å (113° apart) and 2 Ba at 3.29 and 3.44 Å. S2 has 2 Hg at 2.53 and 3.18 Å and 4 Ba (2 at 3.28 and 2 at 3.29 Å). S3 and S4 have 1 Hg at 2.40 Å and 4 Ba at 3.32 to 3.46 Å.", "Formation energy: −1.160 eV per atom, from bcc Ba (space group Im-3m), solid Hg (space group R-3m) and orthorhombic S₈ (space group Fddd).", "Magnetism: no moments survive from a start with parallel spins.", "Band gap (BLYP): 1.14 eV, indirect, from a point near k = (0.05, 0, 0) to the zone-boundary point k = (0, 0.5, 0). At their nearest, the two edges' k-points lie 0.22 Å⁻¹ apart. The least direct gap is 1.18 eV, at the zone-boundary point k = (0, 0.5, 0). Here k is in the reciprocal axes of the conventional cell."]}, "run_times": {"this_calculation": ["BLYP single point, 2 runs (16 atoms): 17 s (24 k-points, spin-polarised) and 20 s (80 k-points) on 4 vCPUs (AMD EPYC).", "BLYP relaxation (16 atoms, 24 k-points, 7 steps): 23 s on 4 vCPUs (AMD EPYC).", "BLYP single point with band energies, 3 runs (16 atoms, 24 k-points): from 11 s (bands at 7 k-points) to 25 s (bands at 44 k-points) on 4 vCPUs (AMD EPYC), summing to 48 s.", "Together these used 7.2 vCPU-minutes."]}}